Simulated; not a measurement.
{"formula": "Sr2La2MgTi3O12", "space_group": "P1", "property": "effective masses", "method": {"name": "r²SCAN without spin–orbit coupling or phonons, as the bare bands' conductivity masses, averaged over each edge's carriers at 300 K", "program": "The DFT code and BoltzTraP2 26.3.1", "known_error": "We have no test on bands as narrow as its holes', whose masses depend strongly on the functional, and whose real carriers often hop as small polarons, while in our tests the electrons' masses of 12 semiconductors were 8% off HSE06's."}, "notes": ["A carrier's mass is the harmonic mean over directions.", "The distance to the next band is the least at one k-point, among the states within 0.1 eV of the edge.", "Values are capped at 50 mₑ. A heavier mass is only rough, and the interpolation's noise can make it far too light.", "The calculated cell is nearly 2 copies of a smaller one. That folds the bands, so the next band can be the same one, brought from another wavevector.", "The remaining notes are on the crystal's structure and ground state.", "The gap in r²SCAN is typically 20 to 30% too narrow, by our tests."], "values": {"electron_mass_mₑ": 1.1, "electron_masses_by_direction_mₑ": {"at 18° from [110]": 0.61, "at 18° from [1−10]": 0.85, "along c": "over 50"}, "electron_density_of_states_mass_mₑ": 2.3, "effective_density_of_conduction_states_at_300_K_per_cm3": 8.6e+19, "distance_to_the_next_conduction_band_eV": 0.45, "hole_mass_mₑ": 3.0, "hole_masses_by_direction_mₑ": {"at 5° from a": 1.6, "at 5° from b": 3.0, "along c": 39}, "hole_density_of_states_mass_mₑ": 4.1, "effective_density_of_valence_states_at_300_K_per_cm3": 2.1e+20, "distance_to_the_next_valence_band_eV": 0.07}, "structure": {"cell": {"a": 5.549, "b": 5.56, "c": 7.825, "alpha": 89.96, "beta": 89.98, "gamma": 90}, "sites": [["Sr", "1a", 0, 0, 0], ["Sr", "1a", 0.4732, 0.4988, 0.4889], ["La", "1a", 0.5013, 0.4953, 0.007], ["La", "1a", 0.9615, 0.988, 0.4812], ["Mg", "1a", 0.4858, 0.9971, 0.2435], ["Ti", "1a", 0.4775, 0.9972, 0.7426], ["Ti", "1a", 0.9812, 0.4954, 0.7452], ["Ti", "1a", 0.9892, 0.4964, 0.2441], ["O", "1a", 0.2049, 0.7661, 0.2789], ["O", "1a", 0.217, 0.7706, 0.7076], ["O", "1a", 0.2588, 0.2819, 0.2138], ["O", "1a", 0.2625, 0.2714, 0.7755], ["O", "1a", 0.4832, 0.9278, 0.9831], ["O", "1a", 0.5094, 0.0486, 0.5049], ["O", "1a", 0.7313, 0.7333, 0.7146], ["O", "1a", 0.7273, 0.7217, 0.2697], ["O", "1a", 0.7557, 0.2409, 0.7787], ["O", "1a", 0.7638, 0.2391, 0.2147], ["O", "1a", 0.9906, 0.5508, 0.9903], ["O", "1a", 0.9925, 0.4306, 0.4983]], "relaxed_in": "r²SCAN", "starting_structure": "a calculated one from the Materials Project"}, "ground_state": {"method": "r²SCAN", "program": "dft", "energy_above_hull_meV_per_atom": 16, "magnetic_order": "none"}, "notes_on_the_results": {"notes": ["Electrons: 0.61 mₑ at 18° from [110], 0.85 at 18° from [1−10] and 530 along c, with a harmonic mean of 1.06. Their density-of-states mass, with all bands and valleys, is 2.28 mₑ. At the edge's own wavevector, the next band lies 0.55 eV higher. Among the states within 0.1 eV of the edge, that vertical distance falls to about 0.45 eV."]}, "run_times": {"this_property": ["r²SCAN single point with band energies, 5 runs (20 atoms, 36 k-points): from 24 s (bands at 110 k-points) to 33 s (bands at 298 k-points) on 16 vCPUs (AMD EPYC), summing to 2.4 min.", "BoltzTraP2, band interpolation and Boltzmann transport (20 atoms, 8 bands, 644 irreducible k-points): 13 s on 4 vCPUs (AMD EPYC).", "Together these used 40 vCPU-minutes."]}}